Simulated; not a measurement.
{"formula": "CuZnCl4", "space_group": "P-1", "property": "effective masses", "method": {"name": "r²SCAN+rVV10 without spin–orbit coupling or phonons, as the bare bands' conductivity masses, averaged over each edge's carriers at 300 K", "program": "The DFT code and BoltzTraP2 26.3.1"}, "notes": ["A carrier's mass is the harmonic mean over directions.", "The distance to the next band is the least at one k-point, among the states within 0.1 eV of the edge.", "The moments are held in their order, which a real crystal may have lost at 300 K. Another order, even of nearly the same energy, can halve or double a heavy mass.", "Values are capped at 50 mₑ. A heavier mass is only rough, and the interpolation's noise can make it far too light.", "The remaining notes are on the crystal's structure and ground state.", "Without a U, the gap in r²SCAN+rVV10 of a compound with moments on an open d shell can be several times too narrow.", "r²SCAN+rVV10 can choose the wrong magnetic order, or give one to a crystal that really has none."], "caution": "Some of these results are doubtful; see the notes after them.", "structure": {"cell": {"a": 3.631, "b": 6.012, "c": 6.702, "alpha": 112.91, "beta": 106.93, "gamma": 94.13}, "sites": [["Cu", "1a", 0, 0, 0], ["Zn", "1e", 0.5, 0.5, 0], ["Cl", "2i", 0.128, 0.7903, 0.2297], ["Cl", "2i", 0.4302, 0.7104, 0.7617]], "relaxed_in": "r²SCAN+rVV10", "starting_structure": "a calculated one from the Alexandria database"}, "values": {"electron_mass_mₑ": 8.4, "electron_masses_by_direction_mₑ": {"at 16° from [1−11]": 4.8, "at 32° from [111]": 7.2, "at 14° from [1−1−1]": "over 50"}, "electron_mass_within_layers_mₑ": 9.8, "electron_density_of_states_mass_mₑ": 10, "effective_density_of_conduction_states_at_300_K_per_cm3": 8.1e+20, "distance_to_the_next_conduction_band_of_its_spin_eV": 3.48, "hole_mass_mₑ": 2.9, "hole_masses_by_direction_mₑ": {"at 21° from [1−1−1]": 1.2, "at 20° from [111]": 6.3, "at 9° from [01−1]": 14}, "hole_mass_within_layers_mₑ": 2.4, "hole_density_of_states_mass_mₑ": 4.7, "effective_density_of_valence_states_at_300_K_per_cm3": 2.6e+20, "distance_to_the_next_valence_band_of_its_spin_eV": 0.14}, "ground_state": {"method": "r²SCAN+rVV10", "program": "dft", "energy_above_hull_meV_per_atom": 22, "magnetic_order": "antiferromagnetic"}, "notes_on_the_results": {"notes": ["Electrons: 4.78 mₑ at 16° from [1−11], 7.16 at 32° from [111] and 130 at 14° from [1−1−1], with a harmonic mean of 8.41. Within the layers the mass runs from 6.14 mₑ at 10° from [110] to 24.2 at 18° from a, with a harmonic mean of 9.80. Their density-of-states mass, with all bands and valleys, is 10.2 mₑ. At the edge's own wavevector, the next band of its spin lies 4.28 eV higher. Among the states within 0.1 eV of the edge, that vertical distance falls to about 3.48 eV.", "The gap of these bands, 1.05 eV, is well under HSE06's, 2.95, but HSE06 can overstate the gaps of such compounds, so either may be the nearer.", "The magnetic cell is twice as large as the crystal's primitive cell. That folds the bands, so the next band can be the same one, brought from another wavevector."], "on_the_method": {"known_error": "We have no test on magnets or on bands as narrow as its electrons', whose masses depend strongly on the functional, and whose real carriers often hop as small polarons."}}, "run_times": {"this_property": ["r²SCAN+rVV10 single point with band energies, 5 runs (12 atoms, 180 k-points, spin-polarised): from 26 s (bands at 106 k-points) to 46 s (bands at 320 k-points) on 16 vCPUs (Intel Xeon), summing to 3.1 min.", "BoltzTraP2, band interpolation and Boltzmann transport (12 atoms, 8 bands, 637 irreducible k-points): 10 s on 4 vCPUs (AMD EPYC).", "Together these used 50 vCPU-minutes."]}}